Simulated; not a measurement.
{"material": "amorphous Si₀.₈Ta₀.₂O₂.₁ on GaN", "family": "amorphous insulators on GaN and silicon carbide", "design": {"channel": "GaN", "host": "Si", "guest": "Ta", "share": 0.2, "nitrogen": 0}, "what": "one periodic stack of amorphous Si₀.₈Ta₀.₂O₂.₁ and GaN(0001), with two interfaces", "formula": "Ga120Ta8H18N120O93Si32", "method": "Quenched from the melt with the learned potential PET-MAD, and partly relaxed in r²SCAN with the channel's inner planes held. The barriers use this stack's line-up, HSE06 edges for the channel, and dielectric-dependent PBE0 edges for the vibrating glass. The channel is two mirrored halves, whose backs are capped with hydrogen and face each other across a gap.", "check_against_measurements": {"summary": "Barriers for holes were compared with 18 photoemission values from three groups, mostly of simple oxides on GaN. A change of insulator within one group's values was 0.63 eV off, against 1.03 eV for predicting no change, but among the metal oxides alone it was hardly better than predicting no change. Barriers for electrons failed the same check (1.6 eV off, no better than no change), and oxynitrides, the interface's own dipole and the other properties are unchecked.", "properties": {"barrier for holes": {"bar": "missed, with an error in a change of 0.63 eV, where 0.5 was allowed and predicting no change gives 1.03", "least_change_taken_as_resolved": "0.65 eV"}}, "failed": {"barrier for electrons": "an error in a change of 1.63 eV, against a bar of 0.50 and 1.60 for predicting no change"}}, "known_limit": "Against 12 measured cases on GaN and SiC, ten of this method's conduction edges were within about 0.8 eV, as often high as low. MgO's was about 3 eV too low, and that of an oxide of Al and Ti 1.5 eV too high. So a change in the barrier for electrons between insulators was no better than predicting none.", "caveats": ["By our own rule, a cell is partly crystallised if its cations' strongest Bragg peak is over half a perfect crystal's. Glassy ones have 0.15 to 0.4 of it, and some lie between.", "The hybrid's gaps of these glasses can miss those of real films by about 2 eV either way. Silica's is 9.9 eV against a measured 8.9 (Afanas'ev and Stesmans, 2000), and MgO's barriers on GaN are 2.3 eV for holes and 0.1 for electrons, against a measured 1.2 and 2.8 (Supardan and colleagues, 2019)."], "against_photoemission": "This very pair wasn't compared. In the check's SiO₂ on GaN, the barrier for holes is within 0.1 eV of the median of 2 series of measurements (whose values span 1.2 eV). This design may miss by another amount.", "quench_ps": 13.8, "partly_crystallised": false, "strongest_bragg_peak_of_the_cations": 0.269, "barriers_ev": {"electrons": 3.474, "holes": 1.615}, "r2scan_gap_at_one_k_point_ev": 1.138, "largest_force_left_ev_angstrom": 0.108, "structure_from_learned_potential": {"lattice_angstrom": [[9.567, 5.524, 0.0], [-9.567, 5.524, 0.0], [0.0, 0.0, 48.628]], "sites_fractional": [["Ga", 0.0013, 0.4961, 0.5755], ["Ga", 0.1677, 0.8329, 0.5776], ["Ga", 0.9957, 0.9959, 0.5776], ["Ga", 0.1655, 0.3277, 0.5722], ["Ga", 0.3333, 0.6666, 0.5765], ["Ga", 0.3368, 0.1666, 0.5763], ["Ga", 0.4909, 0.4937, 0.5791], ["Ga", 0.6645, 0.8342, 0.5765], ["Ga", 0.5005, 0.0, 0.5782], ["Ga", 0.6693, 0.3344, 0.5767], ["Ga", 0.8336, 0.6618, 0.5806], ["Ga", 0.835, 0.1652, 0.5762], ["N", 0.1666, 0.6668, 0.5641], ["N", 0.3331, 0.9986, 0.5638], ["N", 0.1668, 0.1569, 0.5629], ["N", 0.3318, 0.4992, 0.5627], ["N", 0.4983, 0.8347, 0.5636], ["N", 0.5008, 0.3354, 0.5637], ["N", 0.6639, 0.6619, 0.5668], ["N", 0.8334, 0.9993, 0.5626], ["N", 0.6687, 0.1658, 0.564], ["N", 0.8351, 0.4999, 0.5641], ["N", 0.9977, 0.8286, 0.5654], ["N", 0.9979, 0.3285, 0.5617], ["Ga", 0.167, 0.6671, 0.5238], ["Ga", 0.3334, 0.9997, 0.5239], ["Ga", 0.1665, 0.1638, 0.5231], ["Ga", 0.3343, 0.5008, 0.5231], ["Ga", 0.5, 0.8343, 0.5237], ["Ga", 0.5, 0.3341, 0.5237], ["Ga", 0.6666, 0.6656, 0.525], ["Ga", 0.8337, 0.0003, 0.5233], ["Ga", 0.6669, 0.1662, 0.5239], ["Ga", 0.8334, 0.5004, 0.524], ["Ga", 0.9994, 0.8323, 0.5246], ["Ga", 0.9988, 0.3323, 0.5225], ["N", 0.0, 0.5, 0.5104], ["N", 0.1667, 0.8333, 0.5104], ["N", 0.0, 0.0, 0.5104], ["N", 0.1667, 0.3333, 0.5104], ["N", 0.3333, 0.6667, 0.5104], ["N", 0.3333, 0.1667, 0.5104], ["N", 0.5, 0.5, 0.5104], ["N", 0.6667, 0.8333, 0.5104], ["N", 0.5, 0.0, 0.5104], ["N", 0.6667, 0.3333, 0.5104], ["N", 0.8333, 0.6667, 0.5104], ["N", 0.8333, 0.1667, 0.5104], ["Ga", 0.0, 0.5, 0.4702], ["Ga", 0.1667, 0.8333, 0.4702], ["Ga", 0.0, 0.0, 0.4702], ["Ga", 0.1667, 0.3333, 0.4702], ["Ga", 0.3333, 0.6667, 0.4702], ["Ga", 0.3333, 0.1667, 0.4702], ["Ga", 0.5, 0.5, 0.4702], ["Ga", 0.6667, 0.8333, 0.4702], ["Ga", 0.5, 0.0, 0.4702], ["Ga", 0.6667, 0.3333, 0.4702], ["Ga", 0.8333, 0.6667, 0.4702], ["Ga", 0.8333, 0.1667, 0.4702], ["N", 0.1667, 0.6667, 0.457], ["N", 0.3333, 1.0, 0.457], ["N", 0.1667, 0.1667, 0.457], ["N", 0.3333, 0.5, 0.457], ["N", 0.5, 0.8333, 0.457], ["N", 0.5, 0.3333, 0.457], ["N", 0.6667, 0.6667, 0.457], ["N", 0.8333, 1.0, 0.457], ["N", 0.6667, 0.1667, 0.457], ["N", 0.8333, 0.5, 0.457], ["N", 0.0, 0.8333, 0.457], ["N", 1.0, 0.3333, 0.457], ["Ga", 0.1667, 0.6667, 0.4168], ["Ga", 0.3333, 1.0, 0.4168], ["Ga", 0.1667, 0.1667, 0.4168], ["Ga", 0.3333, 0.5, 0.4168], ["Ga", 0.5, 0.8333, 0.4168], ["Ga", 0.5, 0.3333, 0.4168], ["Ga", 0.6667, 0.6667, 0.4168], ["Ga", 0.8333, 1.0, 0.4168], ["Ga", 0.6667, 0.1667, 0.4168], ["Ga", 0.8333, 0.5, 0.4168], ["Ga", 0.0, 0.8333, 0.4168], ["Ga", 1.0, 0.3333, 0.4168], ["N", 0.0, 0.5, 0.4036], ["N", 0.1667, 0.8333, 0.4036], ["N", 0.0, 0.0, 0.4036], ["N", 0.1667, 0.3333, 0.4036], ["N", 0.3333, 0.6667, 0.4036], ["N", 0.3333, 0.1667, 0.4036], ["N", 0.5, 0.5, 0.4036], ["N", 0.6667, 0.8333, 0.4036], ["N", 0.5, 0.0, 0.4036], ["N", 0.6667, 0.3333, 0.4036], ["N", 0.8333, 0.6667, 0.4036], ["N", 0.8333, 0.1667, 0.4036], ["Ga", 0.0, 0.5, 0.3633], ["Ga", 0.1667, 0.8333, 0.3633], ["Ga", 0.0, 0.0, 0.3633], ["Ga", 0.1667, 0.3333, 0.3633], ["Ga", 0.3333, 0.6667, 0.3633], ["Ga", 0.3333, 0.1667, 0.3633], ["Ga", 0.5, 0.5, 0.3633], ["Ga", 0.6667, 0.8333, 0.3633], ["Ga", 0.5, 0.0, 0.3633], ["Ga", 0.6667, 0.3333, 0.3633], ["Ga", 0.8333, 0.6667, 0.3633], ["Ga", 0.8333, 0.1667, 0.3633], ["N", 0.1667, 0.6667, 0.3502], ["N", 0.3333, 1.0, 0.3502], ["N", 0.1667, 0.1667, 0.3502], ["N", 0.3333, 0.5, 0.3502], ["N", 0.5, 0.8333, 0.3502], ["N", 0.5, 0.3333, 0.3502], ["N", 0.6667, 0.6667, 0.3502], ["N", 0.8333, 1.0, 0.3502], ["N", 0.6667, 0.1667, 0.3502], ["N", 0.8333, 0.5, 0.3502], ["N", 0.0, 0.8333, 0.3502], ["N", 1.0, 0.3333, 0.3502], ["H", 0.3333, 1.0, 0.3292], ["H", 0.1667, 0.1667, 0.3292], ["H", 0.3333, 0.5, 0.3292], ["H", 0.5, 0.8333, 0.3292], ["H", 0.6667, 0.6667, 0.3292], ["H", 0.6667, 0.1667, 0.3292], ["H", 0.8333, 0.5, 0.3292], ["H", 0.0, 0.8333, 0.3292], ["H", 1.0, 0.3333, 0.3292], ["Ga", 0.0077, 0.5073, 0.0001], ["Ga", 0.1771, 0.8422, 0.9993], ["Ga", 0.9896, 0.9922, 0.9988], ["Ga", 0.1661, 0.3324, 0.0056], ["Ga", 0.3531, 0.6735, 0.9995], ["Ga", 0.3432, 0.1783, 0.003], ["Ga", 0.4953, 0.515, 0.9978], ["Ga", 0.6517, 0.8236, 0.9989], ["Ga", 0.5044, 0.0083, 0.0018], ["Ga", 0.6693, 0.3452, 0.0017], ["Ga", 0.8379, 0.6669, 0.0065], ["Ga", 0.8414, 0.1686, 0.9986], ["N", 0.1797, 0.6745, 0.011], ["N", 0.3391, 0.0076, 0.0144], ["N", 0.1628, 0.1615, 0.0113], ["N", 0.3267, 0.4985, 0.0148], ["N", 0.5027, 0.8479, 0.015], ["N", 0.5039, 0.3431, 0.0157], ["N", 0.6725, 0.6676, 0.0133], ["N", 0.8245, 0.9943, 0.0129], ["N", 0.6746, 0.1752, 0.0107], ["N", 0.8418, 0.5035, 0.0148], ["N", 0.0066, 0.8353, 0.0127], ["N", 0.0013, 0.3376, 0.0134], ["Ga", 0.1695, 0.6682, 0.0524], ["Ga", 0.3345, 0.0005, 0.0541], ["Ga", 0.1661, 0.1648, 0.0536], ["Ga", 0.3342, 0.5009, 0.0543], ["Ga", 0.5006, 0.8351, 0.0542], ["Ga", 0.5008, 0.3352, 0.0542], ["Ga", 0.6655, 0.6662, 0.0537], ["Ga", 0.831, 0.9986, 0.0528], ["Ga", 0.668, 0.1676, 0.0528], ["Ga", 0.8341, 0.4992, 0.0546], ["Ga", 0.0024, 0.835, 0.0538], ["Ga", 0.999, 0.3338, 0.0539], ["N", 0.0, 0.5, 0.0666], ["N", 0.1667, 0.8333, 0.0666], ["N", 0.0, 0.0, 0.0666], ["N", 0.1667, 0.3333, 0.0666], ["N", 0.3333, 0.6667, 0.0666], ["N", 0.3333, 0.1667, 0.0666], ["N", 0.5, 0.5, 0.0666], ["N", 0.6667, 0.8333, 0.0666], ["N", 0.5, 0.0, 0.0666], ["N", 0.6667, 0.3333, 0.0666], ["N", 0.8333, 0.6667, 0.0666], ["N", 0.8333, 0.1667, 0.0666], ["Ga", 0.0, 0.5, 0.1068], ["Ga", 0.1667, 0.8333, 0.1068], ["Ga", 0.0, 0.0, 0.1068], ["Ga", 0.1667, 0.3333, 0.1068], ["Ga", 0.3333, 0.6667, 0.1068], ["Ga", 0.3333, 0.1667, 0.1068], ["Ga", 0.5, 0.5, 0.1068], ["Ga", 0.6667, 0.8333, 0.1068], ["Ga", 0.5, 0.0, 0.1068], ["Ga", 0.6667, 0.3333, 0.1068], ["Ga", 0.8333, 0.6667, 0.1068], ["Ga", 0.8333, 0.1667, 0.1068], ["N", 0.1667, 0.6667, 0.12], ["N", 0.3333, 1.0, 0.12], ["N", 0.1667, 0.1667, 0.12], ["N", 0.3333, 0.5, 0.12], ["N", 0.5, 0.8333, 0.12], ["N", 0.5, 0.3333, 0.12], ["N", 0.6667, 0.6667, 0.12], ["N", 0.8333, 1.0, 0.12], ["N", 0.6667, 0.1667, 0.12], ["N", 0.8333, 0.5, 0.12], ["N", 0.0, 0.8333, 0.12], ["N", 1.0, 0.3333, 0.12], ["Ga", 0.1667, 0.6667, 0.1602], ["Ga", 0.3333, 1.0, 0.1602], ["Ga", 0.1667, 0.1667, 0.1602], ["Ga", 0.3333, 0.5, 0.1602], ["Ga", 0.5, 0.8333, 0.1602], ["Ga", 0.5, 0.3333, 0.1602], ["Ga", 0.6667, 0.6667, 0.1602], ["Ga", 0.8333, 1.0, 0.1602], ["Ga", 0.6667, 0.1667, 0.1602], ["Ga", 0.8333, 0.5, 0.1602], ["Ga", 0.0, 0.8333, 0.1602], ["Ga", 1.0, 0.3333, 0.1602], ["N", 0.0, 0.5, 0.1734], ["N", 0.1667, 0.8333, 0.1734], ["N", 0.0, 0.0, 0.1734], ["N", 0.1667, 0.3333, 0.1734], ["N", 0.3333, 0.6667, 0.1734], ["N", 0.3333, 0.1667, 0.1734], ["N", 0.5, 0.5, 0.1734], ["N", 0.6667, 0.8333, 0.1734], ["N", 0.5, 0.0, 0.1734], ["N", 0.6667, 0.3333, 0.1734], ["N", 0.8333, 0.6667, 0.1734], ["N", 0.8333, 0.1667, 0.1734], ["Ga", 0.0, 0.5, 0.2136], ["Ga", 0.1667, 0.8333, 0.2136], ["Ga", 0.0, 0.0, 0.2136], ["Ga", 0.1667, 0.3333, 0.2136], ["Ga", 0.3333, 0.6667, 0.2136], ["Ga", 0.3333, 0.1667, 0.2136], ["Ga", 0.5, 0.5, 0.2136], ["Ga", 0.6667, 0.8333, 0.2136], ["Ga", 0.5, 0.0, 0.2136], ["Ga", 0.6667, 0.3333, 0.2136], ["Ga", 0.8333, 0.6667, 0.2136], ["Ga", 0.8333, 0.1667, 0.2136], ["N", 0.1667, 0.6667, 0.2268], ["N", 0.3333, 1.0, 0.2268], ["N", 0.1667, 0.1667, 0.2268], ["N", 0.3333, 0.5, 0.2268], ["N", 0.5, 0.8333, 0.2268], ["N", 0.5, 0.3333, 0.2268], ["N", 0.6667, 0.6667, 0.2268], ["N", 0.8333, 1.0, 0.2268], ["N", 0.6667, 0.1667, 0.2268], ["N", 0.8333, 0.5, 0.2268], ["N", 0.0, 0.8333, 0.2268], ["N", 1.0, 0.3333, 0.2268], ["H", 0.3333, 1.0, 0.2478], ["H", 0.1667, 0.1667, 0.2478], ["H", 0.3333, 0.5, 0.2478], ["H", 0.5, 0.8333, 0.2478], ["H", 0.6667, 0.6667, 0.2478], ["H", 0.6667, 0.1667, 0.2478], ["H", 0.8333, 0.5, 0.2478], ["H", 0.0, 0.8333, 0.2478], ["H", 1.0, 0.3333, 0.2478], ["O", 0.2255, 0.5766, 0.9417], ["Ta", 0.315, 0.1022, 0.8795], ["O", 0.4367, 0.2022, 0.7054], ["O", 0.9298, 0.9463, 0.9634], ["O", 0.3771, 0.58, 0.7486], ["O", 0.1239, 0.0164, 0.8942], ["O", 0.0867, 0.6861, 0.9186], ["O", 0.8569, 0.8148, 0.8918], ["O", 0.0567, 0.6382, 0.7685], ["O", 0.6219, 0.7749, 0.6967], ["O", 0.4786, 0.9815, 0.9559], ["O", 0.7107, 0.6608, 0.6594], ["Ta", 0.0242, 0.3315, 0.6359], ["O", 0.9821, 0.7912, 0.6601], ["O", 0.4642, 0.6293, 0.6597], ["O", 0.9866, 0.412, 0.9156], ["O", 0.4054, 0.5706, 0.8392], ["Si", 0.2363, 0.7903, 0.7068], ["O", 0.5007, 0.6825, 0.9776], ["Ta", 0.5528, 0.7057, 0.8238], ["Si", 0.5604, 0.0133, 0.8183], ["O", 0.53, 0.1869, 0.659], ["O", 0.5781, 0.8398, 0.75], ["Ta", 0.2417, 0.2533, 0.6402], ["O", 0.1881, 0.8813, 0.7922], ["O", 0.612, 0.0382, 0.8506], ["O", 0.66, 0.3922, 0.9662], ["Si", 0.2797, 0.0234, 0.8105], ["Si", 0.9664, 0.5119, 0.6866], ["Si", 0.8728, 0.0363, 0.9471], ["O", 0.8112, 0.1983, 0.7469], ["Ta", 0.8656, 0.1797, 0.7843], ["Si", 0.5071, 0.3414, 0.9539], ["O", 0.3326, 0.7775, 0.7686], ["O", 0.9387, 0.5649, 0.8169], ["Si", 0.7429, 0.8817, 0.7519], ["O", 0.9846, 0.4063, 0.6663], ["O", 0.5647, 0.0214, 0.6942], ["O", 0.5492, 0.4786, 0.7559], ["O", 0.6332, 0.6305, 0.7996], ["O", 0.7813, 0.2618, 0.8808], ["Ta", 0.7175, 0.9789, 0.6929], ["O", 0.65, 0.3202, 0.6138], ["O", 0.8466, 0.6321, 0.6175], ["O", 0.8159, 0.9677, 0.7241], ["O", 0.1639, 0.2507, 0.8297], ["O", 0.8594, 0.1564, 0.6168], ["Si", 0.8407, 0.646, 0.65], ["O", 0.6779, 0.1134, 0.7976], ["O", 0.3788, 0.4984, 0.9136], ["Si", 0.0177, 0.203, 0.8456], ["O", 0.6042, 0.5675, 0.8877], ["O", 0.4169, 0.4025, 0.9678], ["Si", 0.3887, 0.4429, 0.7543], ["Si", 0.9386, 0.6086, 0.8471], ["O", 0.3554, 0.7547, 0.7157], ["O", 0.467, 0.7752, 0.9234], ["Ta", 0.1681, 0.8919, 0.6511], ["O", 0.3579, 0.6734, 0.6136], ["O", 0.9863, 0.5268, 0.9639], ["O", 0.794, 0.9757, 0.6589], ["Si", 0.627, 0.1264, 0.8778], ["O", 0.2492, 0.0413, 0.8431], ["Si", 0.9218, 0.5225, 0.7846], ["O", 0.1928, 0.8431, 0.7346], ["Si", 0.8219, 0.2713, 0.7181], ["O", 0.3175, 0.3868, 0.7839], ["O", 0.9174, 0.1796, 0.9642], ["O", 0.0416, 0.3163, 0.87], ["O", 0.9032, 0.191, 0.8245], ["O", 0.2119, 0.9007, 0.9634], ["O", 0.7597, 0.7435, 0.7538], ["Si", 0.8234, 0.991, 0.626], ["O", 0.2679, 0.6307, 0.8883], ["O", 0.5139, 0.1764, 0.8756], ["O", 0.1431, 0.2789, 0.6083], ["Si", 0.194, 0.2432, 0.797], ["Ta", 0.1737, 0.7324, 0.8836], ["Si", 0.9445, 0.369, 0.8836], ["Si", 0.6875, 0.5978, 0.7707], ["O", 0.2837, 0.9024, 0.6815], ["O", 0.3138, 0.908, 0.8823], ["O", 0.1835, 0.8423, 0.6159], ["O", 0.5203, 0.3648, 0.9218], ["O", 0.2264, 0.4472, 0.6454], ["O", 0.9517, 0.973, 0.6147], ["O", 0.85, 0.5344, 0.6707], ["Si", 0.4644, 0.4324, 0.8988], ["O", 0.344, 0.3222, 0.6723], ["O", 0.8009, 0.6099, 0.856], ["O", 0.0648, 0.1958, 0.6551], ["O", 0.0545, 0.2074, 0.7804], ["O", 0.3715, 0.1956, 0.6157], ["O", 0.6767, 0.8798, 0.6126], ["Si", 0.9662, 0.9846, 0.8904], ["O", 0.9794, 0.5194, 0.8693], ["O", 0.5132, 0.8485, 0.8146], ["O", 0.1073, 0.659, 0.6912], ["O", 0.9156, 0.3768, 0.7845], ["Si", 0.3491, 0.0199, 0.9487], ["O", 0.6861, 0.7734, 0.8525], ["Si", 0.5489, 0.1636, 0.6912], ["O", 0.9359, 0.4381, 0.7166], ["Si", 0.5848, 0.637, 0.6794], ["O", 0.4923, 0.038, 0.6146], ["O", 0.3601, 0.2963, 0.8807], ["O", 0.5465, 0.5007, 0.6986], ["Si", 0.5642, 0.9351, 0.9322], ["O", 0.3495, 0.0722, 0.919], ["O", 0.2554, 0.1367, 0.7945], ["Si", 0.0654, 0.5461, 0.9356], ["Si", 0.4141, 0.7389, 0.7454], ["O", 0.0151, 0.4543, 0.6112], ["O", 0.8441, 0.1769, 0.6953], ["O", 0.1986, 0.0668, 0.6524], ["Si", 0.3411, 0.6186, 0.9168], ["O", 0.6852, 0.2773, 0.7077], ["O", 0.0763, 0.7575, 0.8539], ["O", 0.9199, 0.0539, 0.9154], ["O", 0.4333, 0.0424, 0.8128], ["Si", 0.376, 0.5661, 0.6323], ["Si", 0.1925, 0.7898, 0.7664], ["Si", 0.5157, 0.1848, 0.626], ["O", 0.6079, 0.0376, 0.9065], ["O", 0.806, 0.9792, 0.7783], ["Si", 0.7379, 0.6927, 0.8726], ["O", 0.788, 0.5332, 0.7746], ["O", 0.9586, 0.0543, 0.8619], ["Si", 0.4176, 0.339, 0.7021], ["O", 0.4077, 0.1714, 0.9661], ["O", 0.4277, 0.4673, 0.6164], ["O", 0.325, 0.3359, 0.7284], ["O", 0.6977, 0.9507, 0.9496]]}, "structure_after_r2scan": {"lattice_angstrom": [[9.567, 5.524, 0.0], [-9.567, 5.524, 0.0], [0.0, 0.0, 48.628]], "sites_fractional": [["Ga", 0.0005, 0.4962, 0.5754], ["Ga", 0.1669, 0.8323, 0.5783], ["Ga", 0.9943, 0.9956, 0.5774], ["Ga", 0.1647, 0.3278, 0.5722], ["Ga", 0.3326, 0.6663, 0.5762], ["Ga", 0.3357, 0.1666, 0.5761], ["Ga", 0.4905, 0.4943, 0.579], ["Ga", 0.6639, 0.8345, 0.5764], ["Ga", 0.4998, 0.0003, 0.5781], ["Ga", 0.668, 0.3343, 0.5767], ["Ga", 0.8322, 0.6617, 0.5804], ["Ga", 0.8343, 0.1652, 0.5761], ["N", 0.1658, 0.667, 0.5641], ["N", 0.3317, 0.998, 0.564], ["N", 0.1659, 0.1571, 0.5629], ["N", 0.3311, 0.4989, 0.5626], ["N", 0.4976, 0.8348, 0.5635], ["N", 0.4999, 0.3356, 0.5637], ["N", 0.6632, 0.6624, 0.5665], ["N", 0.8327, 0.9997, 0.5624], ["N", 0.6682, 0.1661, 0.564], ["N", 0.8342, 0.4997, 0.5641], ["N", 0.9973, 0.8286, 0.5654], ["N", 0.9973, 0.3283, 0.5616], ["Ga", 0.1669, 0.6673, 0.5239], ["Ga", 0.333, 0.9994, 0.524], ["Ga", 0.1664, 0.1639, 0.5232], ["Ga", 0.3342, 0.5008, 0.5231], ["Ga", 0.5, 0.8344, 0.5238], ["Ga", 0.5, 0.3343, 0.5238], ["Ga", 0.6665, 0.6656, 0.5251], ["Ga", 0.8337, 0.0005, 0.5232], ["Ga", 0.6669, 0.1663, 0.524], ["Ga", 0.8332, 0.5003, 0.5241], ["Ga", 0.9995, 0.8323, 0.5248], ["Ga", 0.9987, 0.3323, 0.5225], ["N", 0.0, 0.5, 0.5104], ["N", 0.1667, 0.8333, 0.5104], ["N", 0.0, 0.0, 0.5104], ["N", 0.1667, 0.3333, 0.5104], ["N", 0.3333, 0.6667, 0.5104], ["N", 0.3333, 0.1667, 0.5104], ["N", 0.5, 0.5, 0.5104], ["N", 0.6667, 0.8333, 0.5104], ["N", 0.5, 0.0, 0.5104], ["N", 0.6667, 0.3333, 0.5104], ["N", 0.8333, 0.6667, 0.5104], ["N", 0.8333, 0.1667, 0.5104], ["Ga", 0.0, 0.5, 0.4702], ["Ga", 0.1667, 0.8333, 0.4702], ["Ga", 0.0, 0.0, 0.4702], ["Ga", 0.1667, 0.3333, 0.4702], ["Ga", 0.3333, 0.6667, 0.4702], ["Ga", 0.3333, 0.1667, 0.4702], ["Ga", 0.5, 0.5, 0.4702], ["Ga", 0.6667, 0.8333, 0.4702], ["Ga", 0.5, 0.0, 0.4702], ["Ga", 0.6667, 0.3333, 0.4702], ["Ga", 0.8333, 0.6667, 0.4702], ["Ga", 0.8333, 0.1667, 0.4702], ["N", 0.1667, 0.6667, 0.457], ["N", 0.3333, 1.0, 0.457], ["N", 0.1667, 0.1667, 0.457], ["N", 0.3333, 0.5, 0.457], ["N", 0.5, 0.8333, 0.457], ["N", 0.5, 0.3333, 0.457], ["N", 0.6667, 0.6667, 0.457], ["N", 0.8333, 1.0, 0.457], ["N", 0.6667, 0.1667, 0.457], ["N", 0.8333, 0.5, 0.457], ["N", 0.0, 0.8333, 0.457], ["N", 1.0, 0.3333, 0.457], ["Ga", 0.1667, 0.6667, 0.4168], ["Ga", 0.3333, 1.0, 0.4168], ["Ga", 0.1667, 0.1667, 0.4168], ["Ga", 0.3333, 0.5, 0.4168], ["Ga", 0.5, 0.8333, 0.4168], ["Ga", 0.5, 0.3333, 0.4168], ["Ga", 0.6667, 0.6667, 0.4168], ["Ga", 0.8333, 1.0, 0.4168], ["Ga", 0.6667, 0.1667, 0.4168], ["Ga", 0.8333, 0.5, 0.4168], ["Ga", 0.0, 0.8333, 0.4168], ["Ga", 1.0, 0.3333, 0.4168], ["N", 0.0, 0.5, 0.4036], ["N", 0.1667, 0.8333, 0.4036], ["N", 0.0, 0.0, 0.4036], ["N", 0.1667, 0.3333, 0.4036], ["N", 0.3333, 0.6667, 0.4036], ["N", 0.3333, 0.1667, 0.4036], ["N", 0.5, 0.5, 0.4036], ["N", 0.6667, 0.8333, 0.4036], ["N", 0.5, 0.0, 0.4036], ["N", 0.6667, 0.3333, 0.4036], ["N", 0.8333, 0.6667, 0.4036], ["N", 0.8333, 0.1667, 0.4036], ["Ga", 0.0, 0.5, 0.3633], ["Ga", 0.1667, 0.8333, 0.3633], ["Ga", 0.0, 0.0, 0.3633], ["Ga", 0.1667, 0.3333, 0.3633], ["Ga", 0.3333, 0.6667, 0.3633], ["Ga", 0.3333, 0.1667, 0.3633], ["Ga", 0.5, 0.5, 0.3633], ["Ga", 0.6667, 0.8333, 0.3633], ["Ga", 0.5, 0.0, 0.3633], ["Ga", 0.6667, 0.3333, 0.3633], ["Ga", 0.8333, 0.6667, 0.3633], ["Ga", 0.8333, 0.1667, 0.3633], ["N", 0.1667, 0.6667, 0.3502], ["N", 0.3333, 1.0, 0.3502], ["N", 0.1667, 0.1667, 0.3502], ["N", 0.3333, 0.5, 0.3502], ["N", 0.5, 0.8333, 0.3502], ["N", 0.5, 0.3333, 0.3502], ["N", 0.6667, 0.6667, 0.3502], ["N", 0.8333, 1.0, 0.3502], ["N", 0.6667, 0.1667, 0.3502], ["N", 0.8333, 0.5, 0.3502], ["N", 0.0, 0.8333, 0.3502], ["N", 1.0, 0.3333, 0.3502], ["H", 0.3333, 1.0, 0.3292], ["H", 0.1667, 0.1667, 0.3292], ["H", 0.3333, 0.5, 0.3292], ["H", 0.5, 0.8333, 0.3292], ["H", 0.6667, 0.6667, 0.3292], ["H", 0.6667, 0.1667, 0.3292], ["H", 0.8333, 0.5, 0.3292], ["H", 0.0, 0.8333, 0.3292], ["H", 1.0, 0.3333, 0.3292], ["Ga", 0.0041, 0.5066, 0.9993], ["Ga", 0.1736, 0.8404, 0.9993], ["Ga", 0.9863, 0.991, 0.9983], ["Ga", 0.1656, 0.3327, 0.0045], ["Ga", 0.3504, 0.6724, 0.9993], ["Ga", 0.3404, 0.1769, 0.0028], ["Ga", 0.4924, 0.5155, 0.9971], ["Ga", 0.6494, 0.823, 0.9981], ["Ga", 0.5014, 0.0064, 0.0009], ["Ga", 0.666, 0.3439, 0.0008], ["Ga", 0.8358, 0.6661, 0.0056], ["Ga", 0.8388, 0.1681, 0.9984], ["N", 0.1767, 0.6728, 0.0109], ["N", 0.3371, 0.0064, 0.0142], ["N", 0.1603, 0.1608, 0.0112], ["N", 0.3254, 0.4984, 0.0149], ["N", 0.5007, 0.8467, 0.0147], ["N", 0.5016, 0.3414, 0.0155], ["N", 0.6706, 0.6672, 0.013], ["N", 0.8224, 0.9941, 0.0128], ["N", 0.6716, 0.174, 0.0105], ["N", 0.8382, 0.5019, 0.0144], ["N", 0.0038, 0.8347, 0.0127], ["N", 0.0003, 0.3375, 0.0129], ["Ga", 0.1692, 0.6678, 0.0522], ["Ga", 0.3345, 0.0004, 0.0538], ["Ga", 0.1657, 0.1649, 0.0534], ["Ga", 0.3339, 0.5006, 0.0542], ["Ga", 0.5005, 0.8352, 0.0539], ["Ga", 0.5007, 0.3351, 0.0539], ["Ga", 0.6654, 0.6662, 0.0534], ["Ga", 0.8305, 0.9984, 0.0526], ["Ga", 0.6673, 0.1674, 0.0524], ["Ga", 0.8336, 0.4991, 0.0543], ["Ga", 0.0018, 0.8347, 0.0536], ["Ga", 0.999, 0.334, 0.0535], ["N", 0.0, 0.5, 0.0666], ["N", 0.1667, 0.8333, 0.0666], ["N", 0.0, 0.0, 0.0666], ["N", 0.1667, 0.3333, 0.0666], ["N", 0.3333, 0.6667, 0.0666], ["N", 0.3333, 0.1667, 0.0666], ["N", 0.5, 0.5, 0.0666], ["N", 0.6667, 0.8333, 0.0666], ["N", 0.5, 0.0, 0.0666], ["N", 0.6667, 0.3333, 0.0666], ["N", 0.8333, 0.6667, 0.0666], ["N", 0.8333, 0.1667, 0.0666], ["Ga", 0.0, 0.5, 0.1068], ["Ga", 0.1667, 0.8333, 0.1068], ["Ga", 0.0, 0.0, 0.1068], ["Ga", 0.1667, 0.3333, 0.1068], ["Ga", 0.3333, 0.6667, 0.1068], ["Ga", 0.3333, 0.1667, 0.1068], ["Ga", 0.5, 0.5, 0.1068], ["Ga", 0.6667, 0.8333, 0.1068], ["Ga", 0.5, 0.0, 0.1068], ["Ga", 0.6667, 0.3333, 0.1068], ["Ga", 0.8333, 0.6667, 0.1068], ["Ga", 0.8333, 0.1667, 0.1068], ["N", 0.1667, 0.6667, 0.12], ["N", 0.3333, 1.0, 0.12], ["N", 0.1667, 0.1667, 0.12], ["N", 0.3333, 0.5, 0.12], ["N", 0.5, 0.8333, 0.12], ["N", 0.5, 0.3333, 0.12], ["N", 0.6667, 0.6667, 0.12], ["N", 0.8333, 1.0, 0.12], ["N", 0.6667, 0.1667, 0.12], ["N", 0.8333, 0.5, 0.12], ["N", 0.0, 0.8333, 0.12], ["N", 1.0, 0.3333, 0.12], ["Ga", 0.1667, 0.6667, 0.1602], ["Ga", 0.3333, 1.0, 0.1602], ["Ga", 0.1667, 0.1667, 0.1602], ["Ga", 0.3333, 0.5, 0.1602], ["Ga", 0.5, 0.8333, 0.1602], ["Ga", 0.5, 0.3333, 0.1602], ["Ga", 0.6667, 0.6667, 0.1602], ["Ga", 0.8333, 1.0, 0.1602], ["Ga", 0.6667, 0.1667, 0.1602], ["Ga", 0.8333, 0.5, 0.1602], ["Ga", 0.0, 0.8333, 0.1602], ["Ga", 1.0, 0.3333, 0.1602], ["N", 0.0, 0.5, 0.1734], ["N", 0.1667, 0.8333, 0.1734], ["N", 0.0, 0.0, 0.1734], ["N", 0.1667, 0.3333, 0.1734], ["N", 0.3333, 0.6667, 0.1734], ["N", 0.3333, 0.1667, 0.1734], ["N", 0.5, 0.5, 0.1734], ["N", 0.6667, 0.8333, 0.1734], ["N", 0.5, 0.0, 0.1734], ["N", 0.6667, 0.3333, 0.1734], ["N", 0.8333, 0.6667, 0.1734], ["N", 0.8333, 0.1667, 0.1734], ["Ga", 0.0, 0.5, 0.2136], ["Ga", 0.1667, 0.8333, 0.2136], ["Ga", 0.0, 0.0, 0.2136], ["Ga", 0.1667, 0.3333, 0.2136], ["Ga", 0.3333, 0.6667, 0.2136], ["Ga", 0.3333, 0.1667, 0.2136], ["Ga", 0.5, 0.5, 0.2136], ["Ga", 0.6667, 0.8333, 0.2136], ["Ga", 0.5, 0.0, 0.2136], ["Ga", 0.6667, 0.3333, 0.2136], ["Ga", 0.8333, 0.6667, 0.2136], ["Ga", 0.8333, 0.1667, 0.2136], ["N", 0.1667, 0.6667, 0.2268], ["N", 0.3333, 1.0, 0.2268], ["N", 0.1667, 0.1667, 0.2268], ["N", 0.3333, 0.5, 0.2268], ["N", 0.5, 0.8333, 0.2268], ["N", 0.5, 0.3333, 0.2268], ["N", 0.6667, 0.6667, 0.2268], ["N", 0.8333, 1.0, 0.2268], ["N", 0.6667, 0.1667, 0.2268], ["N", 0.8333, 0.5, 0.2268], ["N", 0.0, 0.8333, 0.2268], ["N", 1.0, 0.3333, 0.2268], ["H", 0.3333, 1.0, 0.2478], ["H", 0.1667, 0.1667, 0.2478], ["H", 0.3333, 0.5, 0.2478], ["H", 0.5, 0.8333, 0.2478], ["H", 0.6667, 0.6667, 0.2478], ["H", 0.6667, 0.1667, 0.2478], ["H", 0.8333, 0.5, 0.2478], ["H", 0.0, 0.8333, 0.2478], ["H", 1.0, 0.3333, 0.2478], ["O", 0.2109, 0.5779, 0.9415], ["Ta", 0.2972, 0.0946, 0.8793], ["O", 0.4385, 0.207, 0.7063], ["O", 0.9214, 0.9454, 0.9632], ["O", 0.3506, 0.5708, 0.7468], ["O", 0.1064, 0.0063, 0.8944], ["O", 0.0694, 0.6828, 0.9172], ["O", 0.8351, 0.8111, 0.8925], ["O", 0.0388, 0.636, 0.7705], ["O", 0.6179, 0.7763, 0.6965], ["O", 0.4687, 0.9756, 0.956], ["O", 0.7007, 0.6585, 0.6584], ["Ta", 0.0215, 0.332, 0.6362], ["O", 0.9709, 0.7927, 0.6595], ["O", 0.4572, 0.6292, 0.6598], ["O", 0.9713, 0.4098, 0.9155], ["O", 0.3912, 0.5693, 0.8373], ["Si", 0.2263, 0.7941, 0.7069], ["O", 0.4972, 0.6803, 0.977], ["Ta", 0.5406, 0.7043, 0.8227], ["Si", 0.5472, 0.0118, 0.8182], ["O", 0.5247, 0.1872, 0.659], ["O", 0.5609, 0.8265, 0.7506], ["Ta", 0.2349, 0.2481, 0.6401], ["O", 0.1757, 0.881, 0.7922], ["O", 0.5983, 0.0349, 0.8506], ["O", 0.6492, 0.3845, 0.9652], ["Si", 0.2663, 0.0221, 0.8104], ["Si", 0.9615, 0.5154, 0.686], ["Si", 0.8626, 0.034, 0.9468], ["O", 0.8058, 0.2016, 0.7465], ["Ta", 0.8508, 0.1772, 0.7843], ["Si", 0.4954, 0.335, 0.9535], ["O", 0.3149, 0.7708, 0.7686], ["O", 0.8959, 0.5535, 0.817], ["Si", 0.7279, 0.8775, 0.7523], ["O", 0.9818, 0.4116, 0.6657], ["O", 0.5628, 0.0249, 0.6942], ["O", 0.5325, 0.482, 0.7547], ["O", 0.6218, 0.6283, 0.7989], ["O", 0.7648, 0.2572, 0.8812], ["Ta", 0.7131, 0.9803, 0.6928], ["O", 0.647, 0.3196, 0.6138], ["O", 0.8407, 0.6299, 0.6172], ["O", 0.8034, 0.9682, 0.7251], ["O", 0.1491, 0.2486, 0.8297], ["O", 0.8571, 0.1564, 0.6165], ["Si", 0.8326, 0.6456, 0.6497], ["O", 0.663, 0.115, 0.7973], ["O", 0.355, 0.4877, 0.9144], ["Si", 0.0022, 0.1975, 0.8456], ["O", 0.5791, 0.5652, 0.8884], ["O", 0.4065, 0.3958, 0.9682], ["Si", 0.37, 0.439, 0.7532], ["Si", 0.9152, 0.5993, 0.8475], ["O", 0.3451, 0.7579, 0.7156], ["O", 0.4557, 0.7687, 0.9231], ["Ta", 0.1584, 0.8849, 0.6518], ["O", 0.3528, 0.6702, 0.6132], ["O", 0.9745, 0.529, 0.9637], ["O", 0.791, 0.9763, 0.6588], ["Si", 0.6112, 0.1213, 0.8778], ["O", 0.2327, 0.0376, 0.843], ["Si", 0.8998, 0.5164, 0.7848], ["O", 0.173, 0.8347, 0.735], ["Si", 0.8223, 0.2748, 0.7174], ["O", 0.3004, 0.3832, 0.783], ["O", 0.9067, 0.1779, 0.9635], ["O", 0.0248, 0.3084, 0.8705], ["O", 0.8875, 0.186, 0.8246], ["O", 0.2021, 0.8935, 0.9633], ["O", 0.7509, 0.7428, 0.7536], ["Si", 0.821, 0.9916, 0.626], ["O", 0.253, 0.6249, 0.8879], ["O", 0.4964, 0.1691, 0.8757], ["O", 0.1406, 0.278, 0.6082], ["Si", 0.1793, 0.2408, 0.7969], ["Ta", 0.1562, 0.7242, 0.8822], ["Si", 0.9285, 0.3629, 0.8837], ["Si", 0.6729, 0.5949, 0.7697], ["O", 0.2789, 0.9125, 0.683], ["O", 0.2949, 0.9002, 0.881], ["O", 0.1777, 0.835, 0.6167], ["O", 0.5036, 0.3594, 0.9215], ["O", 0.2225, 0.4444, 0.6453], ["O", 0.9484, 0.9734, 0.6143], ["O", 0.8424, 0.5346, 0.6706], ["Si", 0.4427, 0.4253, 0.899], ["O", 0.3386, 0.3142, 0.6721], ["O", 0.781, 0.5992, 0.8594], ["O", 0.0581, 0.1924, 0.6548], ["O", 0.0384, 0.2011, 0.7804], ["O", 0.3687, 0.1954, 0.6153], ["O", 0.6748, 0.8811, 0.6123], ["Si", 0.9501, 0.9789, 0.8903], ["O", 0.9638, 0.5109, 0.8682], ["O", 0.5016, 0.8485, 0.8138], ["O", 0.1023, 0.667, 0.6887], ["O", 0.9024, 0.375, 0.7853], ["Si", 0.3379, 0.0129, 0.9484], ["O", 0.6714, 0.7665, 0.8519], ["Si", 0.5473, 0.1672, 0.6911], ["O", 0.9376, 0.4419, 0.7159], ["Si", 0.5786, 0.6375, 0.6792], ["O", 0.4904, 0.0388, 0.6144], ["O", 0.3403, 0.2889, 0.8809], ["O", 0.5384, 0.5002, 0.6982], ["Si", 0.5529, 0.9288, 0.932], ["O", 0.3363, 0.0618, 0.9187], ["O", 0.2437, 0.1367, 0.7946], ["Si", 0.0507, 0.5465, 0.9349], ["Si", 0.3964, 0.7327, 0.7453], ["O", 0.0128, 0.4525, 0.6109], ["O", 0.8443, 0.1781, 0.6951], ["O", 0.1889, 0.0595, 0.6503], ["Si", 0.3248, 0.6139, 0.9165], ["O", 0.6885, 0.2833, 0.7059], ["O", 0.0559, 0.7486, 0.8527], ["O", 0.9081, 0.053, 0.9151], ["O", 0.4193, 0.0405, 0.8132], ["Si", 0.3722, 0.5646, 0.6323], ["Si", 0.1759, 0.7849, 0.7669], ["Si", 0.5121, 0.1846, 0.626], ["O", 0.5938, 0.0309, 0.9063], ["O", 0.7865, 0.9749, 0.779], ["Si", 0.7169, 0.6868, 0.8735], ["O", 0.7683, 0.5233, 0.7719], ["O", 0.9448, 0.0478, 0.8615], ["Si", 0.4118, 0.3384, 0.702], ["O", 0.3964, 0.1652, 0.9655], ["O", 0.4274, 0.4697, 0.6161], ["O", 0.3121, 0.3317, 0.7273], ["O", 0.6872, 0.9457, 0.9495]]}, "definitions": "The barrier for holes is the channel's valence edge less the insulator's, and that for electrons is the insulator's conduction edge less the channel's. By our own rule, the glass's valence edge passes over one filled level for every 20 anions, which in oxides usually puts it 0.2 to 0.7 eV under the highest, and with nitrogen can put it further. Its conduction edge passes over up to as many empty levels that are spread over fewer than ten atoms.", "run_times": ["r²SCAN and HSE06 on the channel's crystal (4 atoms): 11 s on 16 vCPUs (Intel Xeon).", "melt, quench and vibrations of the glass with PET-MAD, 6 runs (124 atoms): 1,035 to 2,204 s each on 4 vCPUs (AMD EPYC, Intel Xeon).", "r²SCAN relaxation of the glass in the DFT code, 6 runs (124 atoms): 179 to 843 s each on 16 vCPUs (AMD EPYC).", "levels of the glass in the DFT code, once with HSE06 and twice with dielectric-dependent PBE0, 6 runs (124 atoms): 319 to 1,192 s each on 16 vCPUs (AMD EPYC, Intel Xeon).", "melt and quench of the insulator on the channel with PET-MAD, 10 runs (301 atoms): 680 to 3,142 s each on 16 vCPUs (AMD EPYC, Intel Xeon).", "r²SCAN relaxation of the stack in the DFT code, 10 runs (391 atoms): 357 to 990 s each on 16 vCPUs (AMD EPYC, Intel Xeon)."]}